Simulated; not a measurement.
{"formula": "Na3VF6", "space_group": "P2_1/c", "property": "band gap", "method": {"name": "HSE06, without phonons or spin–orbit coupling", "program": "dft", "known_error": "In our tests on 44 magnetic insulators of 3d metals, HSE06 missed the measured gap, mostly an edge of absorption, by 0.7 eV on average, and was usually too wide."}, "notes": ["Excitations within a partly filled d shell can absorb light far below this gap.", "Coordinates of k are in the reciprocal axes of the conventional cell.", "The remaining notes are on the crystal's structure and ground state.", "r²SCAN+U can choose the wrong magnetic order, or give one to a crystal that really has none."], "caution": "The crystal's structure or ground state is in some doubt; see the notes after the results.", "structure": {"cell": {"a": 5.454, "b": 5.729, "c": 9.534, "beta": 124.1}, "sites": [["Na", "2a", 0, 0, 0], ["Na", "4e", 0.2225, 0.0635, 0.7443], ["V", "2d", 0.5, 0, 0.5], ["F", "4e", 0.1553, 0.18, 0.4443], ["F", "4e", 0.2563, 0.7199, 0.4257], ["F", "4e", 0.3956, 0.0584, 0.2711]], "relaxed_in": "r²SCAN+U (U = 1 eV on V)", "starting_structure": "a calculated one from the Materials Project"}, "values": {"band_gap_eV": 3.72, "gap_type": "direct", "valence_top_at": "zone-boundary point k = (0.5, 0.5, −0.5)", "conduction_bottom_at": "zone-boundary point k = (0.5, 0.5, −0.5)", "least_direct_gap_eV": 3.72, "sizes_of_the_largest_moments_within_atomic_spheres_μB": {"V": 1.54}}, "ground_state": {"method": "r²SCAN+U", "program": "dft", "energy_above_hull_meV_per_atom": 0, "band_gap_eV": 1.9, "magnetic_order": "ferromagnetic", "kind_of_order_is_decided_in_this_method": false}, "notes_on_the_results": {"notes": ["Both edges belong to the majority spin.", "The conduction bands are as low at the zone-boundary point k = (0.5, 0.5, 0), to within 0.01 eV.", "The remaining notes are on the crystal's structure and ground state.", "The magnetic order is undecided, since the lowest states are too close to rank with confidence."]}, "run_times": {"this_property": ["HSE06 single point with band energies (20 atoms, 36 k-points, bands at 9 k-points, spin-polarised): 89 s on 16 vCPUs (AMD EPYC)."]}}